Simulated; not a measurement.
{"formula": "CaLa2RhO6", "space_group": "P2_1/c", "property": "magnetic ordering temperature, exchange couplings and magnons", "method": {"name": "r²SCAN fit to collinear orders' energies, with a classical Monte Carlo", "program": "The DFT code and UppASD 6.0.2", "known_error": "On insulators in our tests, it came within a quarter of the measured ordering temperature for 8 of 17, and was mostly too high."}, "notes": ["The couplings are from the energies of collinear orders, with the relaxed crystal held. 17 runs were made, in cells of up to 40 atoms. The k-meshes have 36 to 72 points.", "The Curie–Weiss temperature is much rougher than an ordering temperature, and can have the wrong sign where couplings compete.", "A coupling's neighbours are the number of such pairs that an atom of its first site has, on average.", "With the same couplings, quantum spins S would have mean-field and Curie–Weiss temperatures (S + 1)/S times as large as these classical ones.", "The remaining notes are on the crystal's structure and ground state.", "r²SCAN can choose the wrong magnetic order, or give one to a crystal that really has none."], "caution": "The crystal's structure or ground state is in some doubt; see the notes after the results.", "structure": {"cell": {"a": 5.667, "b": 5.949, "c": 9.815, "beta": 124.4}, "sites": [["Ca", "2a", 0, 0, 0], ["La", "4e", 0.2678, 0.0577, 0.7502], ["Rh", "2d", 0.5, 0, 0.5], ["O", "4e", 0.1616, 0.0413, 0.2697], ["O", "4e", 0.2683, 0.6859, 0.0514], ["O", "4e", 0.3805, 0.214, 0.0638]], "relaxed_in": "r²SCAN", "starting_structure": "a calculated one from the Alexandria database"}, "values": {"curie_temperature_K": 24, "mean_field_temperature_K": 30, "curie_weiss_temperature_K": 30, "model_keeps_the_order": true, "magnon_bandwidth_meV": 28, "spin_wave_stiffness_meV_Å2": 87, "exchange_stiffness_pJ_per_m": 0.26, "mean_spins_with_what_they_induce_μB": {"Rh": 1.0}, "chief_couplings": [{"pair": "Rh–Rh", "distance_Å": 5.74, "neighbours": 4, "J_meV": 1.2}, {"pair": "Rh–Rh", "distance_Å": 5.8, "neighbours": 4, "J_meV": 0.56}, {"pair": "Rh–Rh", "distance_Å": 5.95, "neighbours": 2, "J_meV": 0.11}, {"pair": "Rh–Rh", "distance_Å": 8.1, "neighbours": 2, "J_meV": 0.13}, {"pair": "Rh–Rh", "distance_Å": 8.22, "neighbours": 2, "J_meV": 0.17}]}, "ground_state": {"method": "r²SCAN", "program": "dft", "energy_above_hull_meV_per_atom": 2, "magnetic_order": "ferromagnetic"}, "notes_on_the_results": {"notes": ["They are fitted to E = −Σ J e·e over pairs of unit vectors, so a positive J favours parallel spins. There are 6 couplings, out to 8.2 Å, which take in those of longer bonds. Of the couplings, 1 is too small to tell from none, and taken as none. The fit has no separate term for one bond within that reach, at 8.22 Å, so its coupling is either missing or taken in by others. The fit misses the energies by 0.05 meV per spin, where those energies span 7.1 meV per spin.", "All of one atom's couplings add up to: Rh +7.86 meV.", "In the model this order is stable against every small turn, so no spiral, canting or other order lies lower.", "The magnons are from linear spin-wave theory without anisotropy. Their stiffness is the geometric mean of three principal values that run from 57 to 140 meV Å².", "The remaining notes are on the crystal's structure and ground state.", "Without a U, the gap in r²SCAN of a compound with moments on an open d shell can be several times too narrow.", "The ground state leaves out spin–orbit coupling, which is strong on Rh, and can change or remove the moments, and with them the order and any gap."]}, "run_times": {"this_property": ["r²SCAN single point, 17 runs (spin-polarised): from 21 s to 51 s (both of those: 40 atoms, 36 k-points) on 16 vCPUs (AMD EPYC), summing to 8.8 min.", "UppASD, classical Heisenberg Monte Carlo temperature scan with the model's ground state and spin waves (2 spins and 14 couplings per cell, supercells of some thousands of spins): 15 s on 16 vCPUs (Intel Xeon).", "Together these used 2.4 vCPU-hours."]}}